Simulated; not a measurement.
{"property": "binding of a point defect to a dislocation", "host": "GaAs", "host_structure": "zinc-blende", "dislocation": "Lomer edge dislocation", "burgers_vector": "1/2⟨110⟩, 4.01 Å long", "line": "⟨110⟩", "glide_plane": "{001}", "core": "As core", "form": "5/7 ring (rings as seen along the line)", "defect": "interstitial Ni", "series": ["Interstitials at the Lomer edge dislocation (As core) in GaAs, by defect", "Interstitial Ni at the dislocations of GaAs, by dislocation"], "definition": "The defect's energy in the perfect crystal less that at its best place found at the core, each over the same cell without it, so that a positive value means attraction. The defect is defined by the atoms added and removed, and may take any shape. The main value has the Fermi level 47% of the way up each method's own gap, which is about as near to the middle as the clean cores stay neutral in HSE06, and on each side the charge that HSE06 makes stable there, among those found. The cores' own bands keep their filling.", "cell": "A periodic cell of 560 atoms, 16.0 Å long along the line, has two straight dislocations of opposite sign. Each lies 20 Å from the nearest other, and the cell was strained to cancel its mean stress, except along the line. The two cores are chemically unlike, and can carry opposite charges, which shifts each one's electrostatic potential. One dislocation takes the defect.", "method": "Plane-wave PAW DFT in our DFT code, at 0 K, with no vibrations or spin–orbit coupling. Every run has a cutoff of 330 eV (the middle of its fade, and below the program's default for many elements), with our DFT code's larger frozen core for As, and Gaussian smearing of 0.01 eV. r²SCAN relaxed the structures, at its own lattice. The values in HSE06 and a dielectric-dependent r²SCAN hybrid (8.6% exact exchange, which is 1/ε∞ in r²SCAN) are single points on those. Each supercell's energy follows our DFT code's search for lower electronic states, magnetic ones included. The reference is a perfect supercell of 576 atoms with the same length along the line. Forces are under 0.02 eV/Å, at the k-point (¼, ¼, ¼). Charged cells have Kumagai and Oba's correction, with r²SCAN's static permittivity (a mean of 13.7), and the two cells are aligned by the potential at the atoms farthest from the cores. A charge counts only where our own test finds its carriers bound to the defect, and not spread through the cell or along a core. A carrier that only a hybrid's own relaxation would trap is missed.", "search": "At the core the learned potential PET-OMat made 96 relaxations, from unlike hollows and other places and from random leaps. At each charge of the main search another learned potential relaxed 76 starts. In 96 more in all, the interstitial had changed places with a near atom. DFT relaxed 22 structures: the lowest of those, and at other charges its own lowest and some with a bond opened, and some for their likeness to the crystal's best. The perfect crystal was searched likewise, with 6 in DFT.", "known_errors": "This kind of calculation missed its small check against measurements. In Si, r²SCAN binds neutral O 44% and neutral B 90% more strongly than measured, and neutral Au 53% more weakly, though measurements average over sites. A weaker check of sites, mostly against images of nitride alloys, passed with 9 of 10: in eight cases in GaN, AlN and diamond (four from one experiment) r²SCAN puts the solute on the observed side of the core, as its size alone would, and in GaN it picks the dislocation that gathers more Al, but not the one that gathers more Mg. Binding energies in other hosts, and the charge levels, are unchecked. In 15 repeats, a cell with 1.8 times the atoms changed r²SCAN's binding by 0.025 eV (3%) on average, and by up to 0.08 eV (20%) for a charged dopant in GaAs. In 5, a longer line changed it by 0.016 eV (1%) on average. In 29 random cases, two searches from different seeds, one twice as wide and neither with exchanges of atoms, gave main values within 0.05 eV in 25. For a vacancy and an interstitial in SiC they differed by 0.6 and 0.7 eV (19 and 66%). In 6 cases the energy at some charge differed by over 0.1 eV, so the other charges and the levels are less sure. On 67 bindings in 14 semiconductors, r²SCAN in VASP differed by 0.024 eV (2%) on average, and at most by 0.18 eV (43%), for Cu in InP. That leaves out five in which VASP ended in another spin state, and those in which it gave no value. In 58 tests of r²SCAN, PBEsol and RPBE on small cells, these settings gave forces within 0.5% of those at 600 eV with the default cores.", "doubts": ["Some of these results are doubtful; see the notes after them."], "charge": {"at_the_core": 0, "in_the_perfect_crystal": 0}, "binding_energy_eV": {"r²SCAN": 0.64, "HSE06": 0.56, "dielectric-dependent r²SCAN hybrid": 0.64}, "by_charge": {"+2": {"r²SCAN at the core": "leaves holes in a band", "r²SCAN in the perfect crystal": "leaves holes in a band"}, "+1": {"r²SCAN at the core": "4 As + 3 Ga at 2.34–2.81 Å, 1.0 μB, but not stable while the clean core is neutral, so the core itself may hold these carriers", "r²SCAN in the perfect crystal": "3 As + 3 Ga at 2.35–2.50 Å, 1.0 μB"}, "0": {"r²SCAN at the core": "3 As + 2 Ga at 2.35–2.51 Å, 0.0 μB", "r²SCAN in the perfect crystal": "3 As + 3 Ga at 2.39–2.43 Å, 0.0 μB", "binding_eV": {"r²SCAN": 0.64, "HSE06": 0.56}}, "−1": {"r²SCAN at the core": "1 Ga + 3 As at 2.32–2.39 Å, 1.0 μB, but not stable while the clean core is neutral, so the core itself may hold these carriers", "r²SCAN in the perfect crystal": "not calculated"}, "−2": {"r²SCAN at the core": "3 As + 1 Ga at 2.30–2.33 Å, 0.0 μB, but not stable while the clean core is neutral, so the core itself may hold these carriers", "r²SCAN in the perfect crystal": "leaves electrons in a band"}}, "charge_levels": {"about": "Transitions between the charges that count, in eV above the perfect crystal's valence edge, so with no shallow, hydrogen-like ones. HSE06 has only the charges that r²SCAN makes stable in or near its gap, at the core or in the crystal. The core's are given only within the window in which the clean core stays neutral, as judged by the clean array's bands and by opening a bond to trap two carriers.", "r²SCAN": {"crystal's_gap": 0.96, "in_the_perfect_crystal": {"+1/0": 0.17}, "window": [0.24, 0.37], "at_the_core": "none found", "binding_eV_with_the_Fermi_level_at_the_window's_ends": [0.64, 0.64]}, "HSE06": {"crystal's_gap": 1.36, "in_the_perfect_crystal": {"+1/0": 0.6}, "window": [0.28, 0.69], "at_the_core": "none found", "binding_eV_with_the_Fermi_level_at_the_window's_ends": [0.24, 0.56]}}, "structures_in_r²SCAN": {"about": "Of the main states. Atoms are given in Å from the guest, with z along the line, and at the core y normal to {001}. The crystal's nearest neighbours are 2.45 Å apart. An interstitial's clean site is the six nearest atoms of the clean cell. A Löwdin charge depends on its basis, and suits only a comparison of the two places.", "clean_core": {"period_ang": 4.01, "in_8.02_ang_of_line": {"rings_of_3_4_5_or_7_atoms": {"5": 4, "7": 4}, "atoms_without_their_four_usual_neighbours": {"As bonded to 1 As and 3 Ga": 4}}, "shortest_and_longest_bonds_ang": {"Ga–As": [2.36, 2.66], "As–As": [2.49, 2.49]}, "least_and_greatest_bond_angle_deg": [93, 127]}, "at_the_core": {"ang_from_the_core's_middle": 3.0, "side": "away from the extra half-plane (stretched)", "clean_site's_Voronoi_volume_percent_over_the_crystal's": 13.1, "nearest_atoms": "3 As + 2 Ga at 2.35–2.51 Å", "host_atoms_that_moved_over_0.3_bonds": 0, "moment_added_to_the_cell_muB": 0.0, "atoms": ["Ni 0.00 0.00 0.00", "As 1.03 -2.11 0.00", "Ga 1.24 -0.49 -1.96", "Ga 1.24 -0.49 1.96", "As -1.40 0.94 -1.85", "As -1.40 0.94 1.86", "Ga -1.93 2.45 0.00", "Ga -1.09 -3.52 0.00", "As -3.19 -2.08 0.00", "Ga -3.35 -0.58 -1.97", "Ga -3.35 -0.58 1.97", "As 3.43 0.91 -2.01", "As 3.43 0.91 2.01", "As -0.27 4.27 0.00", "Ga 3.76 2.31 0.00"]}, "in_the_perfect_crystal": {"nearest_atoms": "3 As + 3 Ga at 2.39–2.43 Å", "host_atoms_that_moved_over_0.3_bonds": 0, "Lowdin_charge_e": 0.48, "moment_added_to_the_cell_muB": 0.0, "relaxation_volume_from_the_cell's_pressure_ang3": 7.4, "atoms": ["Ni 0.00 0.00 0.00", "As -0.11 1.21 2.05", "As -0.11 1.21 -2.05", "As 1.07 -2.14 0.00", "Ga -1.34 2.02 0.00", "Ga -0.16 -1.31 -2.04", "Ga -0.16 -1.31 2.04", "As 3.33 1.18 0.00", "Ga 2.20 2.01 -2.02", "Ga 2.20 2.01 2.02", "Ga 3.37 -1.28 0.00", "Ga -3.60 -1.27 0.00", "As -3.64 1.18 0.00", "As -2.47 -2.11 -2.02", "As -2.47 -2.11 2.02"]}}, "notes_on_the_results": {"doubts": ["In r²SCAN the clean cell would itself take up charge at that Fermi level, so the neutral line isn't the true reference there.", "So whatever happens over about 5 Å from a core may owe more to the cell than to a lone dislocation."]}, "run_times": ["r²SCAN relaxation of the host alone in the dipole's cell, with a search for lower electronic states, in our DFT code (560 atoms): 49 s on one H200.", "a search of a defect's sites and shapes, with the learned potential PET-OMat, 2 runs (560 to 576 atoms): 184 to 342 s each on 16 vCPUs (AMD EPYC, Intel Xeon).", "r²SCAN relaxation of the defect in the dipole's cell, with a search for lower electronic states, in our DFT code, 22 runs (561 atoms): 85 to 150 s each on one H100.", "relaxations with a learned potential, and not DFT, 12 runs (561 to 577 atoms): 6 to 17 s each on one shared H100.", "r²SCAN relaxation of the host after the guest has left, in the dipole's cell, with a search for lower electronic states, in our DFT code, 2 runs (560 atoms): 70 to 73 s each on one H100.", "HSE06 single point of the defect in the dipole's cell, with a search for lower electronic states, in our DFT code, 4 runs (561 atoms): 124 to 703 s each on one H100.", "HSE06 single point of the host alone in the dipole's cell, with a search for lower electronic states, in our DFT code (560 atoms): 83 s on one H200.", "r²SCAN relaxation of carriers that the clean core traps, in the dipole's cell, with a search for lower electronic states, in our DFT code (560 atoms): 52 s on one H100.", "r²SCAN relaxation of carriers that the clean core traps, in the dipole's cell, with a search for lower electronic states, in our DFT code (560 atoms): 59 s on one H200.", "dielectric-dependent r²SCAN hybrid single point of the defect in the dipole's cell, with a search for lower electronic states, in our DFT code (561 atoms): 160 s on one H100.", "dielectric-dependent r²SCAN hybrid single point of the host alone in the dipole's cell, with a search for lower electronic states, in our DFT code (560 atoms): 116 s on one H200.", "r²SCAN relaxation of the host alone in the perfect supercell, with a search for lower electronic states, in our DFT code (576 atoms): 41 s on one H100.", "r²SCAN relaxation of the defect in the perfect supercell, with a search for lower electronic states, in our DFT code, 6 runs (577 atoms): 60 to 193 s each on one H200.", "HSE06 single point of the defect in the perfect supercell, with a search for lower electronic states, in our DFT code, 2 runs (577 atoms): 115 to 360 s each on one H200.", "HSE06 single point of the host alone in the perfect supercell, with a search for lower electronic states, in our DFT code (576 atoms): 87 s on one H200.", "dielectric-dependent r²SCAN hybrid single point of the defect in the perfect supercell, with a search for lower electronic states, in our DFT code (577 atoms): 143 s on one H200.", "dielectric-dependent r²SCAN hybrid single point of the host alone in the perfect supercell, with a search for lower electronic states, in our DFT code (576 atoms): 114 s on one H200."]}